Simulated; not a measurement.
{"formula": "MgZrCo", "space_group": "Cmcm", "property": "plasma frequency and Fermi velocity", "method": {"name": "r²SCAN", "program": "The DFT code and BoltzTraP2 26.3.1", "known_error": "In our tests on 28 metals, its plasma frequencies missed the measured ones by 13% in the median and were mostly too high, most of all in the magnets Fe and FeSn, at 1.7 and 2.6 times the measured."}, "notes": ["BoltzTraP2 interpolated the bands from 1164 irreducible k-points. The sums over the Fermi surface are at 300 K, without spin–orbit coupling. The plasma frequency is Drude's, unscreened. All electrons are taken to have one mean free path λ, which isn't calculated. Correlations that make electrons heavier are left out.", "These are the figures of the magnetic order that is given, and can change much with that order.", "The remaining notes are on the crystal's structure and ground state.", "r²SCAN puts the magnetic metals Cr, Fe and Co too low in energy beside many of their compounds, so one that has been made can seem unstable, most of all where that element is among its competing phases.", "r²SCAN can give a metal moments that are too large, or that the real one lacks, and can choose the wrong order."], "caution": "The crystal's structure or ground state is in some doubt; see the notes after the results.", "structure": {"cell": {"a": 3.169, "b": 17.145, "c": 4.101}, "sites": [["Mg", "4c", 0, 0.2001, 0.25], ["Zr", "4c", 0, 0.4217, 0.25], ["Co", "4c", 0, 0.0488, 0.25]], "relaxed_in": "r²SCAN", "starting_structure": "a calculated one from the Alexandria database"}, "values": {"plasma_frequency_eV": 3.81, "rms_fermi_velocity_1e5_m_per_s": 4.05, "resistivity_times_mean_free_path_1e-16_ohm_m2": 14.9, "lowest_plasma_frequency_eV": 2.02, "highest_plasma_frequency_eV": 4.49, "resistivity_times_mean_free_path_along_best_axis_1e-16_ohm_m2": 10.7, "resistivity_times_mean_free_path_along_worst_axis_1e-16_ohm_m2": 42.8}, "ground_state": {"method": "r²SCAN", "program": "dft", "energy_above_hull_meV_per_atom": 83, "magnetic_order": "antiferromagnetic"}, "notes_on_the_results": {"notes": ["The plasma frequency is 4.49 eV along c, 4.39 along a and 2.02 along b, with a root mean square of 3.81. On their own k-mesh, these sums have 0.63 states per eV and atom at the Fermi level.", "The resistivity times λ is 10.7 × 10⁻¹⁶ Ω m² along c, 11.8 along a and 42.8 along b, with a harmonic mean of 14.9.", "The remaining notes are on the crystal's structure and ground state.", "Against the structure on which the magnetic orders were first compared, the lowest one's relaxation strains the crystal by up to 3.4% and shifts atoms by up to 0.10 Å."]}, "run_times": {"this_property": ["r²SCAN single point with band energies, 8 runs (12 atoms, 540 k-points, spin-polarised): from 29 s (bands at 80 k-points) to 57 s (bands at 320 k-points) on 16 vCPUs, summing to 6.1 min.", "BoltzTraP2, band interpolation and Boltzmann transport, 4 runs (12 atoms, 20 bands): from 5 s (182 irreducible k-points) to 11 s (1,164 irreducible k-points) on 4 vCPUs (AMD EPYC), summing to 31 s.", "Together these used 99 vCPU-minutes."]}}